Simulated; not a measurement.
{"material": "A free film of monoclinic (P2₁/c) HfO2 with (001) faces, 2 layers of cations thick, at its crystal's own lattice, with 2 × (H2O taken up) on each face of the cell", "series": ["A free film of monoclinic (P2₁/c) HfO2 with (001) faces, 2 layers of cations thick, at its crystal's own lattice, with both faces ended alike. What changes is the ending.", "A free film of monoclinic (P2₁/c) HfO2 with (001) faces, at its crystal's own lattice, with 2 × (H2O taken up) on each face of the cell. What changes is the thickness.", "A free film of a compound in the phase monoclinic (P2₁/c) with (001) faces, 2 layers of cations thick, at its crystal's own lattice, with 2 × (H2O taken up) on each face of the cell. What changes is the compound.", "A free film of HfO2 with faces that come from the fluorite cube's {100}, 2 layers of cations thick, at its crystal's own lattice, with 2 × (H2O taken up) on each face of the cell. What changes is the phase and its face."], "method": "Plane-wave PAW DFT in VASP 6.6.1, with static nuclei and a 600 eV cutoff, on a neutral periodic film of Hf4O12H8 with 14 Å of vacuum and a dipole correction. It was cut from the crystal's r²SCAN+rVV10 structure (indexed on a cell of 5.087, 5.183 and 5.249 Å at 90.0°, 99.3° and 90.0°), with a face of 5.087 × 5.183 Å at 90.0°. Energies are on a 2×2 k-mesh that is shifted off Γ. Levels are on a 2×2 one with Γ, which can miss a band's edge, and so are HSE06's energies, as differences from r²SCAN+rVV10's. One-shot HSE06 is HSE06's energy and levels on r²SCAN+rVV10's orbitals, without self-consistency. There is no vibrational energy, substrate or electrode. The learned potential PET-MAD, with an electrostatic term of ours, relaxed 614 arrangements of a face on 1 cut of the crystal, with the inside held, and then 48 whole films. It also relaxed 2 starts made from the forms that like films take at another thickness or strain, in a smaller cell or in a like compound. With steps from PET-MAD, r²SCAN+rVV10 relaxed 4 structures, and this is the lowest that keeps the phase. The others ended +0.05, +0.07 and +0.20 eV from it. No larger cell was searched, and no other phase unless this film or a like one fell into it. Every atom was free, with no symmetry. The other functionals' values are single points on that structure and on its crystal's. By our own marks, a film keeps its phase if at most a twentieth of its middle layers' bonds break, as few are new, and as vectors they lie within 0.42 Å of the crystal's on average. A bond that moves by over 1.2 Å counts as broken.", "known_errors": ["r²SCAN+rVV10's adsorption energies of water, with no vibrations, against 10 heats measured on oxides' powders: 39% off on average (our mark is 25%), and 10 are too large in size; the changes between them are 59% off (mark 50%), and 26 of 33 go the right way. This missed our marks.", "r²SCAN+rVV10's adsorption energies of water and ammonia, with no vibrations, against 6 from thermal desorption off single faces of TiO2 and MgO: 24% off on average (our mark is 25%), and 5 are too large in size; the changes between them are 40% off (mark 50%), and 6 of 6 go the right way. This met our marks.", "r²SCAN+rVV10's surface energies with water, against 7 measured on powders: 62% off on average (our mark is 25%), and 0 are too large in size; the changes between them are 92% off (mark 50%), and 13 of 17 go the right way. This missed our marks.", "The crystals' ionisation energies in HSE06, one-shot or self-consistent, against 9 from photoemission on oxides and GaN: 7% off on average (our mark is 10%), and 3 are too large in size; the changes between them are 71% off (mark 50%), and 24 of 27 go the right way. This missed our marks.", "A search with twice the effort, from another seed, found a lower form, by over 0.02 J/m², in 3 of 34 films with an ending or moved ions that keep their phase. The largest gain was 0.09 J/m², or 8% of their mean surface energy.", "The records give the forms so found, but a film with no such start may have missed as much.", "With hydrogen on the faces, the levels depend on which of several nearly tied arrangements is lowest. In 33 of our first 94 watered films with several forms, those within 0.1 eV of each other differed by over 0.5 eV in the vacuum's step, and by up to 1.9 eV, or 30% of an ionisation energy.", "In PBEsol, Quantum ESPRESSO's energies for each area differ from VASP's by 1.1% on average, in 82 of our bare films.", "On average over the 348 of our bare HfO2 films that had both, one-shot HSE06 differs from self-consistent HSE06 by 0.3% in the energy for each area, +0.05 eV (+0.6%) in the ionisation energy and +0.13 eV (+2.5%) in the gap.", "Another code, our DFT code, with its own PAW files, puts the polar, antipolar and tetragonal crystals' r²SCAN+rVV10 energies over the monoclinic's within 2.1 meV per cation of VASP's, and within 3.5%."], "doubts": ["Some of these results are doubtful; see the notes after them."], "thickness_at_the_crystal's_density_nm": 0.52, "r²SCAN+rVV10_phase": "Of the 14 bonds that its middle has as cut, it has broken 0, and it has made 0 new. As vectors they lie 0.10 Å from the crystal's. The coordination there is 6.6. So it keeps its phase.", "energies": {"about": "The film's energy over that of its crystal and the gases, for the area of its two faces, so it's their mean. The cell takes up 4 H2O, as free molecules at 0 K.", "surface_energy_J_per_m2": {"r²SCAN+rVV10": -0.046, "r²SCAN": -0.083, "PBEsol": -0.141, "LDA": -0.407, "one-shot HSE06": 0.04, "HSE06": 0.034}, "the_compound's_usual_phase": "monoclinic (P2₁/c)", "the_film's_energy_over_that_phase's_crystal_and_the_gases_meV_per_cation": {"r²SCAN+rVV10": -38.2, "r²SCAN": -68.1, "PBEsol": -116.4, "LDA": -334.8, "one-shot HSE06": 32.7, "HSE06": 28.3}, "coverage": "7.59 × (H2O taken up) per nm²", "energy_of_the_change_from_the_bare_film_eV": {"for": "each (H2O taken up)", "r²SCAN+rVV10": -1.885, "r²SCAN": -1.722, "PBEsol": -1.683, "LDA": -2.119, "one-shot HSE06": -1.499, "HSE06": -1.499, "methods_agree_on_the_sign": "yes"}}, "r²SCAN+rVV10_stress": {"about": "The film's stress beyond its crystal's, as the mean of its two faces. It's positive where a face would shrink, and x is along the cell's first axis.", "surface_stress_N_per_m": {"xx": 0.26, "yy": 1.28, "xy": 0.51}}, "levels_eV": {"the_top's_vacuum_over_the_bottom's": {"r²SCAN+rVV10": 0.0, "r²SCAN": 0.0, "PBEsol": 0.0, "LDA": 0.0, "HSE06": 0.0}, "about_the_edges": "Against the vacuum beside each face. The film's own edges are its last filled and first empty levels, wherever in the film they lie. The crystal's edges are those of the bulk, placed by the mean potential at the middle layers' cations, so they leave out surface states and confinement.", "the_film's_own_edges": {"r²SCAN+rVV10": {"top": {"ionisation_energy": 6.46, "electron_affinity": 1.53}, "bottom": {"ionisation_energy": 6.45, "electron_affinity": 1.53}, "gap": 4.92}, "one-shot HSE06": {"top": {"ionisation_energy": 7.23, "electron_affinity": 1.06}, "bottom": {"ionisation_energy": 7.23, "electron_affinity": 1.06}, "gap": 6.17}, "HSE06": {"top": {"ionisation_energy": 7.19, "electron_affinity": 1.12}, "bottom": {"ionisation_energy": 7.19, "electron_affinity": 1.12}, "gap": 6.08}}, "the_crystal's_edges": {"r²SCAN+rVV10": {"top": {"ionisation_energy": 6.3, "electron_affinity": 1.74}, "bottom": {"ionisation_energy": 6.3, "electron_affinity": 1.74}, "gap": 4.55}, "one-shot HSE06": {"top": {"ionisation_energy": 7.03, "electron_affinity": 1.28}, "bottom": {"ionisation_energy": 7.03, "electron_affinity": 1.28}, "gap": 5.76}, "HSE06": {"top": {"ionisation_energy": 7.01, "electron_affinity": 1.35}, "bottom": {"ionisation_energy": 7.01, "electron_affinity": 1.35}, "gap": 5.66}}, "change_in_the_crystal's_ionisation_energy_from_the_bare_film_as_the_faces'_mean": {"r²SCAN+rVV10": -1.12, "one-shot HSE06": -1.13, "HSE06": -1.14, "methods_agree_on_the_sign": "yes"}}, "r²SCAN+rVV10_structure": {"about": "Coordinations are Hoppe's effective ones, with their weighted bond lengths. An anion's charge is Bader's, with its hydrogens'. A face's anions are those down to 1.2 Å under its outer layer of cations.", "space_group_within_0.05_A": "P-1", "its_cut_leaves_two_like_faces": true, "the_crystal": {"coordination": 6.8, "bond_A": 2.125, "bader_charge_e": 2.65, "anions": ["4 O on 3 cations at 2.08 Å, -1.30 e", "4 O on 4 cations at 2.19 Å, -1.35 e"]}, "layers_of_cations_from_the_top": {"coordination": [6.6, 6.6], "bond_A": [2.13, 2.13], "bader_charge_e": [2.65, 2.65]}, "spacings_between_them_A": [2.638], "their_changes_from_the_crystal's_percent": [1.9], "each_face's_anions_and_any_foreign_ones_inside": {"top": ["1 O on 2 cations at 2.04 Å, -1.28 e", "1 O on 3 cations at 2.10 Å, -1.30 e", "1 O on 4 cations at 2.18 Å, -1.33 e", "2 OH on 2 cations at 2.18 Å, -0.70 e", "1 OH2 on 1 cation at 2.32 Å, +0.02 e"], "bottom": ["1 O on 2 cations at 2.04 Å, -1.28 e", "1 O on 3 cations at 2.10 Å, -1.30 e", "1 O on 4 cations at 2.18 Å, -1.33 e", "2 OH on 2 cations at 2.18 Å, -0.70 e", "1 OH2 on 1 cation at 2.32 Å, +0.02 e"]}, "cell_A": [[5.087, 0.0, 0.0], [0.0, 5.183, 0.0], [0.0, 0.0, 21.0]], "fractional_positions": {"O": "0.0650 0.7658 0.6661; 0.7512 0.2733 0.6262; 0.5856 0.7644 0.6119; 0.2646 0.1499 0.5864; 0.1401 0.6482 0.5406; 0.7956 0.2338 0.5074; 0.7017 0.7532 0.4926; 0.3573 0.3388 0.4594; 0.2328 0.8372 0.4136; 0.9118 0.2227 0.3881; 0.7463 0.7138 0.3738; 0.4322 0.2211 0.3339", "H": "0.6655 0.2306 0.6656; 0.9855 0.5946 0.6632; 0.2553 0.7434 0.6611; 0.3894 0.0096 0.5990; 0.1080 0.9775 0.4010; 0.2420 0.2435 0.3389; 0.5117 0.3924 0.3368; 0.8319 0.7564 0.3344", "Hf": "0.9013 0.9437 0.5728; 0.4918 0.4651 0.5529; 0.0056 0.5220 0.4471; 0.5961 0.0433 0.4272"}}, "notes_on_the_results": {"doubts": ["The bare film that its change counts from is only metastable, 0.49 J/m² over one that has left the phase, in r²SCAN+rVV10."]}, "run_times": ["a crystal's r²SCAN+rVV10 relaxation in VASP, with steps from PET-MAD (12 atoms): 473 s on 16 vCPUs (AMD EPYC).", "a search of the faces with the learned potential PET-MAD, 5 runs (12 to 24 atoms): 56 to 178 s each on 16 vCPUs (AMD EPYC, Intel Xeon).", "a film's r²SCAN+rVV10 relaxation in VASP, with steps from PET-MAD, 4 runs (12 atoms): 179 to 652 s each on 8 vCPUs (AMD EPYC, Intel Xeon).", "a film's r²SCAN+rVV10 relaxation in VASP, with steps from PET-MAD, 4 runs (24 atoms): 160 to 287 s each on 16 vCPUs (AMD EPYC, Intel Xeon).", "relaxations with the learned potential PET-MAD, 3 runs (12 to 24 atoms): 20 to 39 s each on 8 vCPUs (AMD EPYC, Intel Xeon).", "a film's single points in VASP, in r²SCAN+rVV10, r²SCAN, PBEsol and the LDA, with Bader's charges by critic2 (24 atoms): 191 s on 16 vCPUs (Intel Xeon).", "a film's one-shot HSE06 single point in VASP, after one in r²SCAN+rVV10, 2 runs (12 to 24 atoms): 119 to 140 s each on 16 vCPUs (AMD EPYC, Intel Xeon).", "a film's HSE06 single point in VASP, after one in r²SCAN+rVV10, 2 runs (12 to 24 atoms): 356 to 392 s each on 16 vCPUs (AMD EPYC).", "a crystal's single points in VASP, in r²SCAN+rVV10, r²SCAN, PBEsol and the LDA, with Bader's charges by critic2 (12 atoms): 188 s on 8 vCPUs (AMD EPYC).", "a crystal's one-shot HSE06 single point in VASP, after one in r²SCAN+rVV10, 2 runs (12 atoms): 135 to 137 s each on 8 vCPUs (AMD EPYC).", "a crystal's HSE06 single point in VASP, after one in r²SCAN+rVV10 (12 atoms): 495 s on 16 vCPUs (AMD EPYC).", "a crystal's single points in VASP, in r²SCAN+rVV10, r²SCAN, PBEsol and the LDA, with Bader's charges by critic2 (12 atoms): 176 s on 16 vCPUs (AMD EPYC).", "a crystal's HSE06 single point in VASP, after one in r²SCAN+rVV10 (12 atoms): 583 s on 32 vCPUs (AMD EPYC).", "a film's single points in VASP, in r²SCAN+rVV10, r²SCAN, PBEsol and the LDA, with Bader's charges by critic2 (12 atoms): 221 s on 8 vCPUs (Intel Xeon).", "a molecule's r²SCAN+rVV10 relaxation in VASP, and its single points in the other functionals (3 atoms): 457 s on 16 vCPUs (AMD EPYC)."]}